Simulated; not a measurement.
{"formula": "Bi12GeO20", "space_group": "I23", "property": "the elastic constants, and the bulk, shear and Young's moduli", "method": {"name": "small strains, starting from the crystal as relaxed in BEEF-vdW", "program": "VASP 6.6.1", "run_in": "BEEF-vdW", "as_run": ["VASP strained the relaxed crystal, in BEEF-vdW."], "in_general": "The cell is strained slightly along each independent direction, its atoms are relaxed, and the elastic constants are read from the stresses, in the ground state's own method and magnetic order. The moduli are Hill's means for a dense polycrystal at 0 K. They say how a perfect crystal gives at first, and nothing of when it yields or breaks. Our DFT code, VASP or ABINIT gives the forces and stresses, and our own scripts fit the constants to them. Outside our DFT code they also relax the atoms, and they correct VASP's stress for its cutoff."}, "notes": ["VASP strained the relaxed crystal, in BEEF-vdW."], "values": {"bulk_modulus_in_GPa": 49, "shear_modulus_in_GPa": 28, "Young's_modulus_in_GPa": 70}, "structure": {"cell": {"a": 10.392}, "sites": [["Bi", "24f", 0.0167, 0.1781, 0.6824], ["Ge", "2a", 0, 0, 0], ["O", "8c", 0.1, 0.1, 0.1], ["O", "8c", 0.3053, 0.3053, 0.3053], ["O", "24f", 0.0129, 0.3671, 0.2516]], "relaxed_in": "BEEF-vdW", "starting_structure": "a measured one from the Crystallography Open Database"}, "notes_on_the_results": {"notes": ["Elastic constants in GPa (atoms relaxed under strains of about 1%): C₁₁ = 103, C₁₂ = 22.2, C₄₄ = 21.5.", "A polycrystal, by Hill's mean: bulk modulus 49.0 GPa, shear modulus 27.7 GPa, Young's modulus 69.8 GPa, Poisson's ratio 0.26."]}, "run_times": {"this_calculation": ["The learned potential PET-OMat, finite-difference Hessian to precondition DFT's relaxation, 3 runs (33 atoms): 12 to 18 s each on 4 vCPUs (AMD EPYC), summing to 47 s.", "VASP, BEEF-vdW relaxation in a fixed cell for the elastic constants, 3 runs (33 atoms, 32 k-points): from 4.7 min (1 step) to 31 min (9 steps) on 32 vCPUs, summing to 48 min.", "Together these used 26 vCPU-hours."]}}